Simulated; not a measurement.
{"material": "amorphous Sn₃₈Zn₃₄Ga₂₈ oxide", "family": "amorphous oxide semiconductors", "design": {"base": "Sn", "second": "Ga", "second_percent": 28, "third": "Zn", "third_percent": 34, "fourth": null, "fourth_percent": 0}, "nominal_atomic_percent": {"Ga": 11.11, "O": 60.32, "Sn": 15.08, "Zn": 13.49}, "method": "One cell of this glass, which learned potentials quenched from the melt and DFT then relaxed. One cell's values scatter about the glass's. Springs kept the hot anions from pairing. So fast a quench leaves more disorder than a real glass has, and the composition may really crystallise or unmix. VASP then calculated the cells in r²SCAN+rVV10 at one k-point, without spin. A cell counts as relaxed if no force is over 0.15 eV/Å. A learned potential proposes how the ions follow a strain or a field, and directions in which it slides are pinned. That can leave one cell's modulus a fifth too high. The moduli are Voigt's averages, an upper bound. Neighbours are counted within 1.32 times the cation's usual distance to its three nearest anions, and their means are over the cations. The mean bond length averages each kind of bond's median. The formation energy is from the elements' crystals and molecules, whose runs had their own cutoff and k-meshes, with no correction. The electrons' responses are plain r²SCAN's. ε∞ is from our DFT code, by perturbation theory on a 3×3×3 mesh, with the cells as VASP had relaxed them. The ions' part of κ is VASP's, with Born charges from a finite field at one k-point. The spectrum is VASP's, of independent electrons on a 3×3×3 mesh, with the empty bands raised by HSE06's shift. Tauc's line is fitted where α is 30,000 to 200,000 per cm, and no gap is given where it ends well below the cells' lowest transitions. The index is at 633 nm, from our DFT code's ε∞, with that spectrum's dispersion.", "check_against_measurements": {"summary": "Against measurements on dense films and bulk glasses of oxides and oxynitrides, this method's mean error, and its root-mean-square error in a change, were: density 1% low and 5% (45 cases); Young's modulus 18% low and 21% (29 cases); index 1% high and 3% (34 cases); dielectric constant κ 3% low and 37% (76 cases); Tauc gap 13% low and 23% (31 cases, and 1 with no value). Over amorphous materials of all sorts, they were 1% high and 2% for 50 bond lengths, and 1% high and 13% for 53 coordination numbers. No formation energy or thermal conductivity was compared. Those cases had ε∞ from VASP's finite field at one k-point, so the index and κ with our DFT code's ε∞ haven't been compared with measurements.", "properties": {"density": {"bar": "met", "least_change_taken_as_resolved": "12%"}, "Young's modulus": {"bar": "missed, with an error in a change of 21% (23% among films), against a bar of 11% and 64% for predicting no change", "least_change_taken_as_resolved": "26%"}, "refractive index": {"bar": "missed, with an error in a change of 4.1% among films, against a bar of 3.5% and 19% for predicting no change", "least_change_taken_as_resolved": "7%"}, "dielectric constant κ": {"bar": "missed, with an error in a change of 37% (45% among films), against a bar of 15% and 90% for predicting no change", "least_change_taken_as_resolved": "57%"}, "mean bond length": {"bar": "missed, with an error in a change of 2.7% among films, against a bar of 2% and 22% for predicting no change", "least_change_taken_as_resolved": "4%"}, "mean coordination number": {"bar": "missed, with an error in a change of 13% (15% among films), against a bar of 10% and 69% for predicting no change", "least_change_taken_as_resolved": "17%"}}}, "atoms_in_the_cell": {"Ga": 12, "O": 61, "Sn": 15, "Zn": 13}, "density_g_per_cm3": 5.937, "youngs_modulus_gpa": 111.807, "mean_coordination": 5.0, "mean_bond_length_angstrom": 2.006, "formation_energy_ev_per_atom": -1.77, "static_dielectric_constant": 12.435, "refractive_index": 2.064, "bulk_modulus_gpa": 107.838, "shear_modulus_gpa": 42.121, "electronic_dielectric_constant": 4.07, "hse06_gap_between_levels_at_gamma_ev": 2.269, "failures": [], "structure_from_the_learned_potential": {"cubic_cell_side_angstrom": 10.816, "positions_angstrom": {"Ga": [[1.449, 3.461, 7.446], [0.867, 9.676, 4.623], [6.126, 3.994, 8.394], [2.552, 8.31, 0.837], [7.597, 9.116, 2.288], [3.648, 6.833, 3.384], [6.13, 2.177, 6.054], [6.61, 3.135, 0.54], [9.346, 2.948, 4.282], [4.157, 4.208, 5.505], [4.554, 9.816, 2.935], [0.54, 5.91, 10.815]], "O": [[9.827, 1.659, 1.075], [0.251, 9.761, 2.856], [8.75, 10.103, 1.202], [9.505, 1.275, 6.683], [2.666, 3.835, 8.837], [3.035, 9.771, 1.834], [0.008, 3.395, 3.241], [1.543, 1.789, 6.716], [4.429, 0.675, 3.71], [6.87, 1.391, 0.28], [10.491, 9.914, 5.95], [4.634, 6.517, 9.46], [6.208, 3.735, 5.105], [7.913, 4.555, 8.347], [3.831, 7.099, 1.515], [5.603, 8.24, 6.818], [0.159, 6.983, 7.096], [7.451, 10.268, 9.39], [7.878, 9.252, 4.138], [5.528, 3.997, 10.119], [9.916, 5.607, 1.53], [8.208, 4.061, 0.257], [2.04, 8.325, 4.921], [3.209, 4.384, 0.923], [4.654, 5.432, 4.075], [10.603, 4.053, 7.881], [1.41, 1.254, 9.407], [7.36, 6.2, 4.304], [4.891, 10.123, 9.075], [3.198, 3.051, 4.287], [7.942, 9.423, 6.967], [8.871, 3.719, 5.834], [6.398, 5.796, 1.414], [6.702, 0.5, 5.8], [1.73, 6.443, 9.433], [8.507, 7.558, 1.911], [6.815, 2.359, 7.776], [3.824, 1.415, 10.444], [8.99, 1.168, 4.005], [1.878, 10.048, 7.668], [1.01, 7.377, 1.082], [4.98, 4.995, 7.248], [2.22, 2.138, 1.807], [5.647, 3.272, 2.118], [10.402, 9.426, 8.814], [2.086, 5.841, 3.727], [4.161, 10.549, 6.47], [2.819, 7.429, 7.241], [7.874, 6.718, 7.015], [1.757, 0.43, 4.334], [9.835, 6.421, 9.846], [0.648, 4.005, 0.173], [2.336, 4.873, 6.389], [7.355, 7.451, 9.808], [10.422, 7.047, 4.213], [4.534, 8.33, 4.033], [4.351, 2.491, 6.474], [2.372, 9.06, 9.99], [8.325, 3.965, 3.024], [5.937, 9.65, 1.694], [9.626, 1.565, 9.131]], "Sn": [[8.93, 2.907, 7.747], [3.021, 0.024, 9.236], [0.187, 0.397, 7.78], [8.627, 0.633, 10.548], [1.227, 8.196, 8.414], [3.191, 1.206, 5.421], [8.643, 10.628, 5.476], [2.353, 2.826, 10.661], [6.401, 4.742, 3.277], [3.244, 5.722, 8.209], [4.657, 5.59, 0.4], [6.044, 10.137, 7.417], [8.248, 6.242, 0.315], [9.868, 3.604, 1.414], [1.165, 6.578, 5.397]], "Zn": [[4.091, 2.241, 2.585], [9.062, 6.035, 3.381], [1.884, 3.909, 3.113], [5.873, 10.497, 10.723], [1.83, 0.355, 2.371], [7.253, 7.906, 5.532], [10.541, 7.92, 2.381], [3.801, 8.649, 5.964], [6.264, 7.023, 8.243], [7.571, 5.137, 5.997], [9.517, 5.918, 7.967], [8.571, 8.712, 8.799], [9.793, 0.337, 2.488]]}}, "structure_relaxed_by_dft": {"cubic_cell_side_angstrom": 10.751, "positions_angstrom": {"Ga": [[1.423, 3.449, 7.424], [0.863, 9.582, 4.571], [6.035, 3.925, 8.35], [2.593, 8.328, 0.771], [7.508, 9.047, 2.213], [3.606, 6.873, 3.411], [6.024, 2.1, 6.011], [6.592, 3.152, 0.558], [9.32, 2.933, 4.26], [4.101, 4.219, 5.462], [4.544, 9.806, 3.007], [0.566, 5.848, 0.014]], "O": [[9.763, 1.611, 1.053], [0.246, 9.72, 2.796], [8.715, 9.97, 1.128], [9.371, 1.24, 6.644], [2.699, 3.79, 8.777], [3.064, 9.746, 1.846], [0.07, 3.314, 3.201], [1.439, 1.804, 6.618], [4.472, 0.701, 3.866], [6.86, 1.407, 0.249], [10.404, 9.864, 5.868], [4.589, 6.492, 9.434], [6.174, 3.676, 5.078], [7.824, 4.49, 8.336], [3.835, 7.099, 1.532], [5.564, 8.273, 6.824], [0.138, 6.949, 7.047], [7.505, 10.246, 9.175], [7.801, 9.19, 4.057], [5.451, 3.966, 10.085], [9.939, 5.562, 1.509], [8.199, 4.043, 0.242], [2.086, 8.253, 4.847], [3.156, 4.341, 0.959], [4.624, 5.433, 4.058], [10.52, 4.041, 7.882], [1.52, 1.217, 9.237], [7.309, 6.17, 4.304], [4.944, 9.906, 9.158], [3.141, 3.052, 4.247], [7.96, 9.268, 6.868], [8.857, 3.731, 5.811], [6.366, 5.712, 1.408], [6.605, 0.41, 5.83], [1.728, 6.377, 9.369], [8.442, 7.472, 1.901], [6.734, 2.289, 7.741], [3.915, 1.325, 10.244], [8.849, 1.176, 3.965], [1.759, 9.907, 7.477], [1.054, 7.371, 1.035], [4.968, 5.012, 7.201], [2.286, 2.042, 1.73], [5.629, 3.21, 2.143], [10.33, 9.382, 8.822], [2.071, 5.811, 3.693], [4.045, 10.663, 6.788], [2.8, 7.393, 7.192], [7.792, 6.652, 7.014], [1.791, 0.382, 4.286], [9.799, 6.418, 9.775], [0.681, 3.916, 0.133], [2.303, 4.853, 6.353], [7.299, 7.408, 9.772], [10.369, 7.058, 4.173], [4.571, 8.322, 4.1], [4.273, 2.543, 6.471], [2.388, 9.057, 9.846], [8.306, 3.972, 3.004], [5.87, 9.716, 1.709], [9.629, 1.575, 9.091]], "Sn": [[8.858, 2.878, 7.71], [3.131, 10.735, 8.847], [0.143, 0.374, 7.716], [8.576, 0.583, 10.445], [1.189, 8.133, 8.387], [3.101, 1.255, 5.433], [8.552, 10.53, 5.406], [2.402, 2.722, 10.547], [6.367, 4.709, 3.279], [3.234, 5.699, 8.159], [4.601, 5.569, 0.434], [6.172, 10.081, 7.564], [8.216, 6.189, 0.301], [9.855, 3.551, 1.393], [1.155, 6.538, 5.363]], "Zn": [[4.078, 2.199, 2.643], [9.022, 6.002, 3.382], [1.936, 3.947, 2.947], [5.467, 0.038, 0.073], [1.743, 0.322, 2.311], [7.166, 7.851, 5.497], [10.472, 7.883, 2.294], [3.792, 8.676, 6.011], [6.18, 6.984, 8.216], [7.473, 5.085, 5.992], [9.44, 5.864, 7.913], [8.558, 8.566, 8.722], [9.654, 0.311, 2.473]]}}, "run_times": ["r²SCAN response to a field in our DFT code, 4 runs (96 to 103 atoms): 25 to 30 s each on one H100."]}